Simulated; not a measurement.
{"formula": "CaMoO4", "space_group": "I4_1/a", "property": "the optical frequencies, with the atoms that move in each", "method": {"name": "lattice dynamics at Γ, starting from the crystal as relaxed in PBE0", "program": "our DFT code", "run_in": "PBE0", "as_run": ["Our DFT code calculated the vibrations at Γ by perturbation theory in PBE0, for the relaxed crystal. The force constants come from a coarser k-mesh than usual, and are corrected by the change that r²SCAN shows between the two."], "in_general": "The harmonic frequencies at the zone centre of the primitive cell are calculated in the ground state's own method and magnetic order, for a metal or an insulator. They leave out the longitudinal shift, anharmonicity and the rest of the zone, so they can't show that a crystal is stable. Against 15 or more crystals' measurements, r²SCAN's and HSE06's highest frequency was typically 2 or 3% off, more if soft. Our DFT code gives the force constants, or VASP the forces on displaced atoms, from which our own scripts take them. The scripts impose the crystal's symmetry and the acoustic sum rule, and find the modes."}, "notes": ["Our DFT code calculated the vibrations at Γ by perturbation theory in PBE0, for the relaxed crystal. The force constants come from a coarser k-mesh than usual, and are corrected by the change that r²SCAN shows between the two."], "structure": {"origin_choice": 2, "cell": {"a": 5.237, "c": 11.452}, "sites": [["Ca", "4a", 0, 0.25, 0.125], ["Mo", "4b", 0, 0.25, 0.625], ["O", "16f", 0.1464, 0.0083, 0.7086]], "relaxed_in": "PBE0", "starting_structure": "a measured one from the Crystallography Open Database"}, "values": {"lowest_optical_vibration_at_Γ_in_cm⁻¹": 115, "highest_vibration_at_Γ_without_the_longitudinal_shift_in_cm⁻¹": 928}, "notes_on_the_results": {"notes": ["Optical vibrations at Γ in cm⁻¹, each with the element that has the largest share of its kinetic energy: 115 (73% Mo), 144 (×2, 61% Mo), 153 (×2, 97% O), 180 (74% Ca), 181 (×2, 89% Ca), 190 (×2, 78% Ca), 202 (94% Ca), 206 (100% O), 256 (84% O), 262 (×2, 92% O), 270 (100% O), 316 (×2, 85% O), 326 (100% O), 327 (98% O), 402 (95% O), 407 (×2, 93% O), 426 (100% O), 430 (97% O), 794 (82% O), 813 (×2, 79% O), 816 (×2, 77% O), 871 (78% O), 927 (100% O), 928 (100% O). In a polar crystal these are the transverse frequencies.", "Each element's frequency in cm⁻¹, if one of its atoms moved in every primitive cell, all in step, with the other atoms held, as a root mean square over sites and directions: Ca 185, Mo 407 and O 519. The root mean square of all the frequencies at Γ, with the three acoustic ones as zero, is 461 cm⁻¹."]}, "run_times": {"this_calculation": ["Our DFT code, PBE0 DFPT Γ-point phonons with their ground state (12 atoms, 32 k-points): 15 min on 16 vCPUs (Intel Xeon).", "Our DFT code, r²SCAN DFPT Γ-point phonons with their ground state, 2 runs (12 atoms): 31 s (32 k-points) and 60 s (75 k-points) on 16 vCPUs (Intel Xeon).", "Together these used 4.3 vCPU-hours."]}}